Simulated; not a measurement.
{"formula": "BaLa2NiO5", "space_group": "Immm", "property": "dielectric response", "method": {"name": "r²SCAN+U (U = 2.4 eV on Ni) finite displacements for the vibrations and the Born charges, by forces and Berry phases, and HSE06 perturbation theory for the electronic permittivity, at 0 K, in its magnetic order and averaged over that order's domains", "program": "dft", "known_error": "In our tests of this method on magnetic insulators in which HSE06 gave a value, most of them with a U, the electronic permittivity was typically 5% from the measured one (12 crystals, whose mean errors reached 10%), and the static one typically 7% (15, many measured at room temperature, whose mean errors reached 21%)."}, "notes": ["Perturbation theory here doesn't take r²SCAN with spin, so the electronic permittivity is HSE06's, on the same structure.", "The indices and the reflectance, at normal incidence, hold well below the gap and above the vibrations, and the polarisability is by Clausius and Mossotti's relation. A single permittivity is a mean over directions, and the single index and the reflectance follow from the mean electronic permittivity. The principal indices are listed lowest first, and the birefringence is their spread.", "Tensors have x along a and y in the plane of a and b, and a Born tensor is that of the atom at its site's listed position, with a row for each direction of the field. An element's sites are numbered in the structure's order.", "The listed frequencies are harmonic, at Γ and transverse, with each degenerate set given once, and a negative one is imaginary. Stability away from Γ wasn't calculated.", "The remaining notes are on the crystal's structure and ground state.", "In our tests on oxides of divalent Mn or Ni, the gap in r²SCAN with a U was mostly too narrow, by up to 1.8 eV.", "r²SCAN+U can choose the wrong magnetic order, or give one to a crystal that really has none."], "caution": "Some of these results are doubtful; see the notes after them.", "structure": {"cell": {"a": 3.888, "b": 6.038, "c": 11.851}, "sites": [["Ba", "2a", 0, 0, 0], ["La", "4j", 0.5, 0, 0.2979], ["Ni", "2c", 0.5, 0.5, 0], ["O", "2d", 0.5, 0, 0.5], ["O", "8l", 0, 0.2422, 0.3584]], "relaxed_in": "r²SCAN+U (U = 2.4 eV on Ni)", "starting_structure": "a calculated one from the Open Quantum Materials Database"}, "values": {"static_permittivity": null, "electronic_permittivity": 4.27, "ionic_permittivity": null, "refractive_index": 2.07, "principal_refractive_indices": [2.045, 2.062, 2.094], "birefringence": 0.05, "reflectance_below_the_gap": 0.121, "electronic_polarisability_Å3_per_formula_unit": 17.3, "static_permittivity_tensor": null, "electronic_permittivity_tensor": [[4.25, 0, 0], [0, 4.18, 0], [0, 0, 4.39]], "born_charges_e": [{"site": "Ba", "mean": 2.83, "tensor": [[2.8, 0, 0], [0, 3.16, 0], [0, 0, 2.54]]}, {"site": "La", "mean": 4.04, "tensor": [[3.92, 0, 0], [0, 3.8, 0], [0, 0, 4.39]]}, {"site": "Ni", "mean": 1.92, "tensor": [[1.9, 0, 0], [0, 1.65, 0], [0, 0, 2.21]]}, {"site": "O1", "mean": -2.44, "tensor": [[-2.46, 0, 0], [0, -1.56, 0], [0, 0, -3.3]]}, {"site": "O2", "mean": -2.6, "tensor": [[-2.52, 0, 0], [0, -2.71, 0.45], [0, 0.47, -2.56]]}], "infrared_active_frequencies_cm-1": [-14, 69, 97, 101, 145, 167, 190, 252, 276, 294, 327, 379, 537, 647], "permittivity_that_each_adds": null, "other_optical_frequencies_cm-1": [123, 164, 171, 209, 235, 259, 287, 330, 398, 449], "highest_polar_longitudinal_frequency_cm-1": 681}, "ground_state": {"method": "r²SCAN+U", "program": "dft", "energy_above_hull_meV_per_atom": 0, "magnetic_order": "antiferromagnetic"}, "notes_on_the_results": {"notes": ["The static permittivity is too unsure to count as a result. A polar vibration, at 14i cm⁻¹, is too near zero to tell whether the crystal would distort, since for such a vibration a real frequency under 20 cm⁻¹ can't be told from an imaginary one. From the electrons and the real vibrations alone, the static permittivity would be 18.6 along a, 34.4 along b and 22.2 along c, with a mean of 25.1. That leaves out a polar vibration that came out imaginary or at zero, so a real crystal's value may be far higher for a field along that vibration's dipole.", "The lowest optical vibration's kinetic energy is 75% Ba and 17% La, and the highest one's 83% O and 17% Ni.", "The structure's symmetry forbids piezoelectricity.", "For comparison, the crystal was relaxed again and calculated wholly in PBEsol, with a U of 6.2 eV on Ni. Its volume there is 2.4% smaller. Its gap on the k-mesh is then 2.41 eV. That gives a mean electronic permittivity of 4.97 and no firm static one, with the lowest vibration at 27i cm⁻¹. That relaxation, and any run in PBEsol with phonons or Berry phases, count in this record's times, but not in its values."]}, "run_times": {"this_property": ["r²SCAN+U finite-difference Γ-point phonons with their ground state (18 atoms, 63 k-points, spin-polarised): 3.6 min on 16 vCPUs (AMD EPYC).", "r²SCAN+U single point with Berry-phase polarisation, 16 runs (18 atoms, 100 k-points, spin-polarised): 16 to 42 s each on 16 vCPUs (AMD EPYC), summing to 8.6 min.", "HSE06 single point (18 atoms, 3×3×3 k-mesh, spin-polarised): 31 s on 16 vCPUs (AMD EPYC).", "HSE06 DFPT permittivity and Born charges with their ground state (18 atoms, 3×3×3 k-mesh, further k-points of its own for the field's response, spin-polarised): 3.2 min on 32 vCPUs (AMD EPYC).", "PBEsol+U single point (18 atoms, 32 k-points, spin-polarised): 16 s on 4 vCPUs (AMD EPYC).", "PBEsol+U single point (18 atoms, 160 k-points, spin-polarised): 16 s on 16 vCPUs (AMD EPYC).", "PBEsol+U relaxation (18 atoms, 32 k-points, spin-polarised, 6 steps): 13 s on 16 vCPUs (AMD EPYC).", "PBEsol+U single point with band energies, 3 runs (18 atoms, 160 k-points, spin-polarised): from 16 s (bands at 10 k-points) to 24 s (bands at 69 k-points) on 16 vCPUs (AMD EPYC), summing to 58 s.", "PBEsol+U DFPT Γ-point phonons, permittivity and Born charges with their ground state (18 atoms, 63 k-points, further k-points of its own for the field's response, spin-polarised): 2.3 min on 16 vCPUs (AMD EPYC).", "PBEsol+U DFPT Γ-point phonons with their ground state (18 atoms, 216 k-points, spin-polarised): 3.4 min on 16 vCPUs (AMD EPYC).", "Together these used 7.0 vCPU-hours."]}}